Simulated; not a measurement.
{"formula": "MnScWO6", "space_group": "P4_2nm", "property": "magnetic ordering temperature, exchange couplings and magnons", "method": {"name": "r²SCAN+U (U = 1.7 eV on Mn and 3 eV on W) fit to collinear orders' energies, with a classical Monte Carlo", "program": "The DFT code and UppASD 6.0.2", "known_error": "On oxides and fluorides with a U it was mostly too low, and came within a quarter of the measured ordering temperature for 7 of 9 in our first test but only 1 of 11 in a second, where it gave 0.1 to 2 times the measured one, and it was far too high for a ferromagnetic iodide."}, "notes": ["These values belong to the calculated collinear order, which may well not be the real one, and another order would have others.", "The couplings are from the energies of collinear orders, with the relaxed crystal held. 14 runs were made, in cells of up to 36 atoms. The k-meshes have 24 to 75 points.", "The model leaves out anisotropy, which can hold a collinear order against a small gain.", "The Curie–Weiss temperature is much rougher than an ordering temperature, and can have the wrong sign where couplings compete.", "A coupling's neighbours are the number of such pairs that an atom of its first site has, on average.", "With the same couplings, quantum spins S would have mean-field and Curie–Weiss temperatures (S + 1)/S times as large as these classical ones.", "With a U the couplings and magnons may still be too strong. Classical spins order too low, which can hide that in the temperature.", "The values leave out spin–orbit coupling.", "The remaining notes are on the crystal's structure and ground state.", "In our tests on oxides, the gap in r²SCAN with a U missed measured ones by 0.5 eV on average, and was about as often too wide as too narrow.", "r²SCAN+U can choose the wrong magnetic order, or give one to a crystal that really has none."], "caution": "Some of these results are doubtful; see the notes after them.", "structure": {"cell": {"a": 4.743, "c": 9.043}, "sites": [["Mn", "2a", 0, 0, 0], ["Sc", "2a", 0, 0, 0.3311], ["W", "2a", 0, 0, 0.6645], ["O", "4c", 0.1841, 0.1841, 0.834], ["O", "4c", 0.1902, 0.1902, 0.5172], ["O", "4c", 0.2065, 0.2065, 0.1619]], "relaxed_in": "r²SCAN+U (U = 1.7 eV on Mn and 3 eV on W)", "starting_structure": "a calculated one from the Alexandria database"}, "values": {"neel_temperature_K": null, "mean_field_temperature_K": null, "curie_weiss_temperature_K": -9.5, "model_keeps_the_order": false, "magnon_bandwidth_meV": null, "mean_spins_with_what_they_induce_μB": {"Mn": 4.0}, "chief_couplings": [{"pair": "Mn–Mn", "distance_Å": 4.74, "neighbours": 4, "spins": "half opposed", "J_meV": -0.13}, {"pair": "Mn–Mn", "distance_Å": 5.63, "neighbours": 4, "spins": "half opposed", "J_meV": 1.18}, {"pair": "Mn–Mn", "distance_Å": 5.63, "neighbours": 4, "spins": "half opposed", "J_meV": 0.24}, {"pair": "Mn–Mn", "distance_Å": 6.71, "neighbours": 2, "spins": "opposed", "J_meV": -3.81}, {"pair": "Mn–Mn", "distance_Å": 9.04, "neighbours": 2, "spins": "parallel", "J_meV": -0.02}]}, "ground_state": {"method": "r²SCAN+U", "program": "dft", "energy_above_hull_meV_per_atom": 34, "magnetic_order": "antiferromagnetic"}, "notes_on_the_results": {"notes": ["They are fitted to E = −Σ J e·e over pairs of unit vectors, so a positive J favours parallel spins. There are 5 couplings, out to 9.0 Å, which take in those of longer bonds. The fit has no separate term for 3 bonds within that reach, the shortest at 6.71 Å, so their couplings are either missing or taken in by others. The fit misses the energies by 0.02 meV per spin, where those energies span 11 meV per spin.", "All of one atom's couplings add up to: Mn +7.57 meV. In such a sum each counts as positive where it favours this order. In the model, parallel spins lie 5.0 meV per spin above this order, with the structure held.", "Cooled in UppASD, the model ends in a spiral or canted state, 0.26 meV per spin below this order. That gain is 6.4% of the cooled state's energy. In that state the Mn–Mn pairs at 5.63 Å that are opposed in this order have a mean cosine of +0.17, and the Mn–Mn pairs at 5.63 Å that are parallel in this order have a mean cosine of +0.17.", "In a classical Monte Carlo (UppASD) the cooled state orders at 5.2 K, against 31 K in mean field. Since that state isn't the collinear order that was calculated, neither of its temperatures is given as a value."]}, "run_times": {"this_property": ["r²SCAN+U single point, 5 runs (36 atoms, spin-polarised): from 23 s (24 k-points) to 37 s (32 k-points) on 16 vCPUs (AMD EPYC), summing to 2.5 min.", "r²SCAN+U single point, 9 runs (spin-polarised): from 15 s (18 atoms, 75 k-points) to 64 s (36 atoms, 36 k-points) on 4 vCPUs (AMD EPYC), summing to 6.5 min.", "UppASD, classical Heisenberg Monte Carlo temperature scan with the model's ground state (4 spins and 32 couplings per cell, supercells of some thousands of spins): 47 s on 16 vCPUs (AMD EPYC).", "Together these used 78 vCPU-minutes."]}}